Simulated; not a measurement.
{"formula": "BaAg2SnAs", "space_group": "I4mm", "property": "electric field gradients and quadrupole couplings", "method": {"name": "r²SCAN+rVV10", "program": "dft", "known_error": "In our tests on 74 crystals, 83 quadrupole couplings of various elements lay typically 10% from the measured ones, and within 25% four times in five, though small ones can be far off."}, "notes": ["The gradients are for atoms at rest. Vzz is the tensor's principal value of largest size. A coupling is the size of eQVzz/h, for the isotope's tabulated quadrupole moment Q (Stone, IAEA, INDC(NDS)-0833, 2021).", "Spin–orbit coupling is left out, which can move the gradients at and beside Sn. In our tests it moved some heavy elements' by next to nothing, and Bi's in Bi₂Se₃ by over half."], "caution": "Some of these results are doubtful; see the notes after them.", "structure": {"cell": {"a": 4.671, "c": 11.357}, "sites": [["Ba", "2a", 0, 0, 0], ["Ag", "4b", 0, 0.5, 0.2395], ["Sn", "2a", 0, 0, 0.3688], ["As", "2a", 0, 0, 0.6044]], "relaxed_in": "r²SCAN+rVV10", "starting_structure": "a calculated one from the Open Quantum Materials Database"}, "values": {"sites": {"Ba": {"Vzz_1e21_V_per_m2": 1.28, "asymmetry": 0.0, "isotope": "137Ba", "quadrupole_coupling_size_MHz": 7.28, "highest_NQR_line_MHz": 3.64}, "Ag": {"Vzz_1e21_V_per_m2": -1.82, "asymmetry": 0.53}, "Sn": {"Vzz_1e21_V_per_m2": 11.8, "asymmetry": 0.0}, "As": {"Vzz_1e21_V_per_m2": 13.6, "asymmetry": 0.0, "Vzz_axis": "along c (towards a neighbouring Sn)", "isotope": "75As", "quadrupole_coupling_size_MHz": 102, "highest_NQR_line_MHz": 51.0}}}, "ground_state": {"method": "r²SCAN+rVV10", "program": "dft", "energy_above_hull_meV_per_atom": 44, "magnetic_order": "none"}, "notes_on_the_results": {"notes": ["By Löwdin's projections, As's p orbital along the axis of Vzz holds 1.12 electrons, and the two across it 1.38 each on average. These counts move charge from anions to cations, so they compare only between sites with like neighbours, and to about 0.03 electron. In our tests such counts followed large changes of a gradient, but not always those of about 10%.", "At Ba, Ag and Sn, a coarser mesh of k-points may change the gradient by up to a quarter, or by 0.04 × 10²¹ V/m² where it is small."]}, "run_times": {"this_property": ["r²SCAN+rVV10 single point with electric field gradients (5 atoms, 3,200 k-points): 13 s on 16 vCPUs (AMD EPYC).", "r²SCAN+rVV10 single point with electric field gradients (5 atoms, 1,600 k-points): 38 s on 4 vCPUs (AMD EPYC).", "r²SCAN+rVV10 single point (5 atoms, 864 k-points): 36 s on 4 vCPUs (AMD EPYC).", "Together these used 8.4 vCPU-minutes."]}}